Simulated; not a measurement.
{"property": "capture of carriers at a defect's level", "host": "zinc-blende InP", "formula": "InP", "space_group": "F-43m", "defect": "Ir on a site of In", "symbol": "Ir_In", "level": "(0/-1)", "series": ["Capture at the levels of Ir_In in zinc-blende InP", "Capture at the (0/-1) level of Ir_In in zinc-blende InP, alone and with a neighbouring defect", "Capture at the (0/-1) level of defects on a site of In in zinc-blende InP", "Capture at the (0/-1) level of Ir on a cation's site, in several hosts"], "method": "Every value is calculated by DFT, and not measured, in our plane-wave PAW DFT code. Each is under its method's name: the screened hybrid HSE06; DD-r²SCAN, which is r²SCAN with a share of 1/ε∞ = 0.103 of unscreened exact exchange; the middle-range hybrid HISS; or plain r²SCAN, whose gap is too narrow. The cell has 216 sites, on r²SCAN's lattice, with one mean-value k-point and smooth cutoffs centred on 330 eV (HSE06 and HISS) and 570 eV (DD-r²SCAN and r²SCAN). Each charge's start came from a search of many sites, shapes and spins in r²SCAN and HSE06. HSE06 relaxed those starts. To find two states that a downhill path joins, one charge's structure is then given the other charge and relaxed. Each method relaxed both states at those spins, and followed each along the line through the minima, with closed shells kept unpolarised. Lower electronic states were searched for at both minima's structures, and not at the other points. The points take a looser SCF tolerance than the default, which moved a test's energy by under 0.2 meV. Where the carrier leaves its orbital on the defect, the difference of the two curves is extended as a straight line. Levels have Kumagai and Oba's correction (Phys. Rev. B 89, 195205), and count from that method's own band edges. The ions beyond the cell are added, as a second vibration that a point charge displaces, to the relaxation energies, Huang–Rhys factors, light, barriers and cross-sections. Cross-sections follow Alkauskas, Yan and Van de Walle (Phys. Rev. B 90, 075202), on each method's anharmonic curves. All take HSE06's electron–phonon coupling with the bands within 26 meV of the edge, uncorrected for the cell's charge, and a point charge's Sommerfeld factor at HSE06's harmonic mean mass. That analysis is by our own code. There is no spin–orbit coupling, dispersion term, vibrational entropy or narrowing of the gap by vibrations.", "lab_check": {"result": "This kind missed most of the marks that were set before it was compared with measurements. Only its levels passed. The figures are HSE06's, mostly for Si, Ge and GaN, and no gate oxide or silicon nitride was checked.", "levels": "Passed in HSE06 and DD-r²SCAN, and missed in the other two. 55 of 57 were found, and missed by 0.13 eV on average (10% of the gap), and by up to 0.67. DD-r²SCAN's missed by 0.13, HISS's by 0.18 and r²SCAN's by 0.28. Differences within a host missed by 0.14 eV, which is 90% of their mean size, though those over 0.2 eV had the right sign in 93% of pairs. The only three in oxides (Ga₂O₃ and ZnO) were all about 0.4 eV too shallow (34 to 71% of their depth). HSE06's gaps of GaN and AlN are 8% too narrow, and the other hybrids' 5 to 16% too wide. Oxides' gaps may be further off.", "relaxation_energies": "Missed. 20 were too large by 0.17 eV on average (53% of the measured mean), as an offset and not a factor, and the other hybrids' were larger still. In GaN about 0.07 eV of that comes from how the measured ones are defined. Changes within a host were good to 28%, and those over 0.1 eV had the right sign in 96% of pairs. Ten phonon energies were 37% too low, largely as they leave out the ions beyond the cell.", "light": "Missed. All 16 energies were too low, by 0.45 eV on average (17%; DD-r²SCAN's missed by 12% and HISS's by 11%) and by up to 1.3 in ZnO, though changes over 0.2 eV within a host all had the right sign. Ten widths in GaN were within 11% on average, but their order was unreliable.", "cross_sections": "Missed badly. 30 of 44 got a value. The 16 that release under three times their relaxation energy were off by a median factor of 10, and by up to 10⁵. The other 14 were off by a median factor of about 6,000, and by up to 10¹⁰ or more, nearly all too low, as were all 7 at attractive centres.", "barriers": "Missed. The cross-sections' own had a value for only 11, which missed by 0.02 eV on average, or as much as their size. Of the 16 classical barriers on the curves, 8 were under 0.1 eV, and the rest were 0.12 to 2.3 eV. So a high barrier or a small cross-section here doesn't show that the real capture is slow."}, "known_error": "A random sample, of 69 levels of 25 defects, was repeated in HSE06 in a cell about twice as large, at one k-point. In gaps over 2 eV the levels moved by 0.3% of the gap on average, the relaxation energies by 1.5% of their mean and the barriers by 5% of theirs. In narrower gaps those were 1.3%, 7% and 27%, the last mostly in a few cases. Cross-sections typically moved under twofold, but at worst by over 10⁵ (in Ge). By the later, fuller set of those repeats, about one in nine distances between the minima, and one in seven Huang–Rhys factors, moved by 10% or more. Searching 26 crossings in all coordinates changed their barriers by about 20% of their mean, and lowered 5 by over 0.1 eV. In a small cell, VASP's HSE06 repeated 172 sums of the two relaxation energies to 0.3% of their mean in the wider gaps, and to 0.5% in the narrower. In one more it ended in another electronic state, and was 55% higher. A barrier that rests on an extended curve is rough. Searching 47 defects again, with three times the random moves, found a state that was over 0.1 eV lower at 5 of their 154 stable charges (3%), all in oxides.", "definitions": "Q is the mass-weighted distance along the straight line from the higher charge's minimum (x = 0) to the lower's (x = 1). A charge's relaxation energy is its energy at the other's structure above its own minimum. Its phonon energy is from the cell's curvature along Q about that minimum, and its Huang–Rhys factor counts the phonons in its relaxation. A barrier on the curves is the least classical energy at which the two states meet, with the carrier at its band's edge. Tunnelling or a crossing off the line can make a real activation energy far lower, and a repulsive centre's field adds to it. Marcus's is (released − λ)²/4λ, for the mean relaxation energy λ, where the two are within twofold. A capture is inverted if it releases more than the final charge's relaxation energy. Light's energies are vertical ones, between the level and that band's edge. They're given where they lie in the gap and both charges keep the carrier on the defect, and don't show that it glows. A width is at half height, for a Gaussian. It takes one vibration along the line for all those in the cell, and so is narrower than they would give wherever soft and stiff ones both take part. A cross-section is for direct capture by many phonons alone, into one final structure, and is the coefficient over √(3kT/m), with the density-of-states mass. It leaves out capture through excited or hydrogen-like states, other vibrations, Auger capture and light, so a real one can be far larger. The carrier is taken to be in its band, though many oxides trap holes by themselves. A host's atom between the sites, with an empty site beside it, has sometimes just swung aside by about 1 Å, with its bonds whole. A small v is a vacancy.", "notes_with_values_in_HSE06_unless_they_name_another_method": ["Some of these results are doubtful; see the notes after them."], "band_gap_eV": {"HSE06": 1.35, "DD-r²SCAN": 1.48, "HISS": 1.73, "r²SCAN": 1.03}, "level_above_valence_band_eV": {"HSE06": 1.03, "DD-r²SCAN": 1.05, "HISS": 1.09, "r²SCAN": 0.86}, "distance_between_the_minima_u½Å": {"HSE06": 2.49, "DD-r²SCAN": 2.32, "HISS": 2.44, "r²SCAN": 2.29}, "longest_move_of_an_atom_Å": {"HSE06": 0.11, "DD-r²SCAN": 0.1, "HISS": 0.12, "r²SCAN": 0.09}, "part_of_each_relaxation_energy_from_ions_beyond_the_cell_eV": 0.03, "states": [{"charge": 0, "net_spin_μB": 2, "structure_in_HSE06": "One Ir lies on a 4-fold site of In, with 4 P at 2.29 to 2.34 Å.", "relaxation_energy_eV": {"HSE06": 0.17, "DD-r²SCAN": 0.16, "HISS": 0.2, "r²SCAN": 0.14}, "phonon_energy_meV": {"HSE06": 14, "DD-r²SCAN": 14, "HISS": 16, "r²SCAN": 13}, "Huang_Rhys_factor": {"HSE06": 11.0, "DD-r²SCAN": 10.0, "HISS": 12.0, "r²SCAN": 9.0}}, {"charge": -1, "net_spin_μB": 3, "structure_in_HSE06": "One Ir lies on a 4-fold site of In, with 4 P at 2.34 Å.", "relaxation_energy_eV": {"HSE06": 0.17, "DD-r²SCAN": 0.17, "HISS": 0.21, "r²SCAN": 0.14}, "phonon_energy_meV": {"HSE06": 14, "DD-r²SCAN": 15, "HISS": 16, "r²SCAN": 14}, "Huang_Rhys_factor": {"HSE06": 11.0, "DD-r²SCAN": 10.0, "HISS": 12.0, "r²SCAN": 9.1}}], "electron_capture": {"reaction": "Ir_In(0) + e⁻ → Ir_In(-1)", "centre": "neutral", "energy_released_eV": {"HSE06": 0.32, "DD-r²SCAN": 0.43, "HISS": 0.63, "r²SCAN": 0.17}, "barrier_on_the_curves_eV": {"HSE06": 0.03, "DD-r²SCAN": 0.1, "HISS": 0.23, "r²SCAN": 0.0}, "Marcus's_barrier_eV": {"HSE06": 0.03, "DD-r²SCAN": 0.1, "HISS": 0.23, "r²SCAN": 0.0}, "emitted_light_eV": {"HSE06": 0.15, "DD-r²SCAN": 0.26, "HISS": 0.43}, "its_width_at_0_K_eV": {"DD-r²SCAN": 0.13, "HISS": 0.15}, "absorbed_light_that_frees_the_carrier_eV": {"HSE06": 0.49, "DD-r²SCAN": 0.59, "HISS": 0.84, "r²SCAN": 0.31}, "doubts_on_the_cross_section": "The coupling is that of one of several orbitals of nearly the same energy, so the carrier's own may differ.", "direct_multiphonon_cross_section_at_300_K_cm²": {"HSE06": 6e-17, "DD-r²SCAN": 7.7e-18, "HISS": 1.7e-19, "r²SCAN": 1.1e-16}, "its_range_among_the_hybrids_in_decades": 2.5, "in_HSE06": {"coupling_eV_per_u½Å": 0.0017, "coupling_taken_at": "Ir_In(-1)", "Sommerfeld_factor_at_300_K": 1.0, "coefficient_at_300_K_cm³_per_s": 2.5e-09, "cross_section_cm²": {"150 K": 4.7e-17, "450 K": 6e-17}, "its_activation_energy_near_300_K_eV": 0.0}}, "hole_capture": {"reaction": "Ir_In(-1) + h⁺ → Ir_In(0)", "centre": "attractive", "energy_released_eV": {"HSE06": 1.03, "DD-r²SCAN": 1.05, "HISS": 1.09, "r²SCAN": 0.86}, "barrier_rests_on_an_extended_curve_in": "HSE06, DD-r²SCAN, HISS and r²SCAN", "barrier_on_the_curves_eV": {"HSE06": 1.15, "DD-r²SCAN": 1.37, "HISS": 1.05, "r²SCAN": 1.26}, "Marcus's_barrier_eV": {"HSE06": 1.05, "DD-r²SCAN": 1.2, "HISS": 0.96, "r²SCAN": 0.91}, "emitted_light_eV": {"HSE06": 0.86, "DD-r²SCAN": 0.89, "HISS": 0.89, "r²SCAN": 0.72}, "its_width_at_0_K_eV": {"HSE06": 0.13, "DD-r²SCAN": 0.13, "HISS": 0.15, "r²SCAN": 0.11}, "absorbed_light_that_frees_the_carrier_eV": {"HSE06": 1.2, "DD-r²SCAN": 1.22, "HISS": 1.3, "r²SCAN": 1.01}, "doubts_on_the_cross_section": "In HSE06 the capture releases over three times its relaxation energy, where one vibration gives far too little, and other routes usually take over. An attractive centre often captures much faster through its hydrogen-like states.", "direct_multiphonon_cross_section_at_300_K_cm²": {"HSE06": "under 1e-24", "DD-r²SCAN": "under 1e-24", "HISS": "under 1e-24", "r²SCAN": "under 1e-24"}, "in_HSE06": {"coupling_eV_per_u½Å": 0.01, "coupling_taken_at": "Ir_In(0)", "Sommerfeld_factor_at_300_K": 5.4}}, "agreement_between_methods": {"the_level_lies": {"in the gap's upper half": "HSE06, DD-r²SCAN, HISS and r²SCAN"}, "the_lower_barrier_on_the_curves_is": {"the electron's": "HSE06, DD-r²SCAN, HISS and r²SCAN"}, "the_electron's_capture_is": {"inverted": "HSE06, DD-r²SCAN, HISS and r²SCAN"}, "the_hole's_capture_is": {"inverted": "HSE06, DD-r²SCAN, HISS and r²SCAN"}, "range_of_λ_among_the_hybrids_as_percent_of_its_mean": 22}, "atoms_in_HSE06": {"orbital_that_takes_the_carrier": "By Löwdin's projections at x = 0.5 and one k-point, which can make like atoms differ, it has 32% on Ir1 (mostly d), 20% on P1 (mostly p), 6% on P2 (mostly p) and 6% on P3 (mostly p), and 6% on the half of the atoms that is furthest from the defect.", "bonds_and_near_distances_that_change_most_Å_from_0_to_-1": ["In3–P1 2.619 → 2.563", "In4–P1 2.618 → 2.562", "In1–P2 2.617 → 2.562", "In2–P3 2.617 → 2.562", "P1–Ir1 2.291 → 2.337", "In5–P1 2.595 → 2.562"], "columns": "atom | place at x = 0, in Å from the defect's middle | move to x = 1, in Å | moments at x = 0 and 1, in μB | Bader charges likewise", "nearest_atoms": ["Ir1 | 0.00 0.00 0.00 | -0.02 -0.02 0.02 | 0.85 1.38 | -0.14 -0.12", "P1 | -1.28 -1.34 1.34 | -0.10 -0.03 0.03 | 0.06 0.17 | -0.59 -0.71", "P2 | 1.27 1.31 1.43 | 0.06 0.02 -0.06 | 0.13 0.17 | -0.68 -0.71", "P3 | 1.27 -1.43 -1.31 | 0.06 0.06 -0.02 | 0.13 0.17 | -0.68 -0.71", "P4 | -1.38 1.33 -1.33 | 0.01 -0.01 0.01 | 0.16 0.16 | -0.72 -0.71", "In1 | 2.84 2.87 0.03 | 0.03 0.01 0.01 | 0.01 0.04 | 0.97 0.96", "In2 | 2.84 -0.03 -2.87 | 0.03 -0.01 -0.01 | 0.01 0.04 | 0.97 0.96", "In3 | -2.89 -2.91 0.00 | -0.04 -0.01 0.05 | 0.02 0.04 | 0.96 0.96", "In4 | -2.89 0.00 2.91 | -0.04 -0.04 0.01 | 0.02 0.04 | 0.96 0.96", "In5 | 0.00 -2.94 2.94 | -0.06 0.02 -0.02 | 0.03 0.04 | 0.96 0.96"]}, "curves_in_HSE06": {"columns": "x | Q in u½Å | the cell's energy in eV above its own minimum, of Ir_In(0) | of Ir_In(-1). Brackets mark a point that the curve leaves out, as one charge's electrons are changing their state there or before it, and a dash one that wasn't obtained.", "points": ["-4.34 | -10.81 | 2.585 | (3.538)", "-3.15 | -7.85 | 1.392 | (2.321)", "-2.05 | -5.09 | 0.596 | 1.298", "-0.98 | -2.44 | 0.139 | 0.565", "0.00 | 0.00 | 0.000 | 0.147", "0.25 | 0.62 | 0.009 | 0.083", "0.50 | 1.24 | 0.036 | 0.037", "0.75 | 1.87 | 0.081 | 0.009", "1.00 | 2.49 | 0.144 | 0.000", "1.97 | 4.90 | (0.359) | 0.143", "2.97 | 7.40 | – | 0.605", "3.99 | 9.93 | – | 1.404", "5.05 | 12.57 | – | 2.603"]}, "host_crystal": {"primitive_cell_Å": ["2.9534 -2.9534 0.0000", "-2.9534 0.0000 -2.9533", "2.9534 2.9534 0.0000"], "supercell_matrix": [[-3, -6, -3], [-3, 0, 3], [-3, 0, -3]], "nearest_image_Å": 17.7, "means_over_directions_in_r²SCAN": {"optical_permittivity": 9.74, "static_permittivity": 12.7, "mean_longitudinal_optical_phonon_meV": 42}, "masses_of_one_band_and_valley_in_HSE06": {"electron": {"density_of_states": 0.081, "harmonic_mean": 0.081}, "hole": {"density_of_states": 0.68, "harmonic_mean": 0.17}}}, "notes_on_the_results": {"notes_with_values_in_HSE06_unless_they_name_another_method": ["In the search for starts Ir_In(0) had another spin within 0.1 eV, so its spin is undecided.", "In this host bonds that should be equal can come out slightly unequal. "]}, "run_times": ["HSE06 relaxation and search for lower electronic states in our DFT code, 3 runs (216 atoms): 53 to 71 s each on one H100.", "HSE06 in our DFT code: both charges' relaxations, the points of both curves, and the searches for lower electronic states (216 atoms): 534 s on one H100.", "HSE06 relaxation of the perfect supercell, and band edges in the primitive cell, in our DFT code (216 atoms): 14 s on one H100.", "HSE06 electron–phonon couplings with the band edges in our DFT code (216 atoms): 327 s on one H100.", "DD-r²SCAN in our DFT code: both charges' relaxations, the points of both curves, and the searches for lower electronic states (216 atoms): 1,261 s on one H100.", "DD-r²SCAN relaxation of the perfect supercell, and band edges in the primitive cell, in our DFT code (216 atoms): 27 s on one H100.", "HISS in our DFT code: both charges' relaxations, the points of both curves, and the searches for lower electronic states (216 atoms): 721 s on one H100.", "HISS relaxation of the perfect supercell, and band edges in the primitive cell, in our DFT code (216 atoms): 26 s on one H100.", "r²SCAN in our DFT code: both charges' relaxations, the points of both curves, and the searches for lower electronic states (216 atoms): 5,633 s on 32 vCPUs (Intel Xeon).", "r²SCAN relaxation of the perfect supercell, and band edges in the primitive cell, in our DFT code (216 atoms): 84 s on 32 vCPUs (AMD EPYC)."]}